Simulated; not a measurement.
{"formula": "Gd2AlGe2", "space_group": "C2/c", "property": "orbital make-up of the electronic states", "method": {"name": "r²SCAN, with Löwdin's projections of the states", "program": "our DFT code", "known_error": "In our tests on 61 crystals, our DFT code and VASP agreed within 0.05 eV on a centre and 1 point on a share nine times in ten, but another choice of orbitals often changes a share by 10 to 60% of itself, and typically moves a centre by 0.1 eV, or by 0.3 for an early metal's d and 0.7 for a metal's p."}, "notes": ["Our DFT code projects the states on free atoms' orbitals, made orthogonal by Löwdin's method, and our own script averages over energy, so counts and shares are approximate.", "A shell's centre is the mean energy of the middle 80% of its filled states, over all its element's atoms, and its marks are the means around their 10% and 90% points. Its count includes its share of the bonds, so a formally empty shell has one too.", "r²SCAN puts Gd's filled 4f states about 3 eV too high, and its empty ones too low.", "Energies are from the Fermi level, and states are counted down to −12 eV, or −17 for Gd 5d, Al 3p, Ge 4s and Ge 4p. A shell may have gaps between its marks, so its centre is a mean and needn't be a level. Weight in a distant band can pull a mark far out, and the centre too.", "Densities of states are of both spins, and are converged to about 5%, except beside narrow peaks and in dips. Those at the Fermi level are averaged over about 0.1 eV, so beside a steep edge they take in its tail.", "The rest of the states lies in shells that aren't named, such as most elements' outer s, or in no orbital, as between the atoms. Most metals' empty p shells aren't projected on, so their neighbours' counts and shares take in part of that weight.", "The d shell of Gd is wide enough to take in part of the neighbours' states, so its weight in the filled states and at the Fermi level can be too high.", "These states are calculated without spin–orbit coupling, which would split Gd 4f.", "The remaining notes are on the crystal's structure and ground state.", "r²SCAN can choose the wrong magnetic order in a metal."], "structure": {"cell": {"a": 10.205, "b": 5.667, "c": 7.755, "beta": 104.97}, "sites": [["Gd", "8f", 0.1456, 0.1289, 0.1476], ["Al", "4e", 0, 0.659, 0.25], ["Ge", "8f", 0.1366, 0.3716, 0.4981]], "relaxed_in": "r²SCAN", "starting_structure": "a measured one from the Crystallography Open Database"}, "values": {"filled_shells": {"Gd 5d": {"electrons_per_atom": 2.2, "centre_eV": -2.32, "lower_mark_eV": -7.4, "upper_mark_eV": -0.5}, "Gd 4f": {"electrons_per_atom": 7.0, "centre_eV": -5.39, "lower_mark_eV": -5.4, "upper_mark_eV": -5.3}, "Al 3p": {"electrons_per_atom": 2.0, "centre_eV": -3.72, "lower_mark_eV": -9.5, "upper_mark_eV": -1.0}, "Ge 4s": {"electrons_per_atom": 1.3, "centre_eV": -8.79, "lower_mark_eV": -10.7, "upper_mark_eV": -4.0}, "Ge 4p": {"electrons_per_atom": 2.9, "centre_eV": -2.93, "lower_mark_eV": -6.5, "upper_mark_eV": -1.1}}, "states_at_the_fermi_level_per_eV_per_atom": 0.22, "mean_states_per_eV_per_atom_in_ranges_from_the_fermi_level": {"−1.5 to 0 eV": 0.49, "−0.3 to 0 eV": 0.24, "0 to 0.3 eV": 0.29, "0 to 1.5 eV": 0.6}, "shares_at_the_fermi_level_percent": {"Gd 5d": 53, "Ge 4p": 23, "Al 3p": 10, "Gd 4f": 5, "Ge 4s": 4, "the rest": 6}, "states_at_the_fermi_level_per_eV_per_atom_of_its_element": {"Gd 5d": 0.29, "Gd 4f": 0.026, "Al 3p": 0.11, "Ge 4s": 0.02, "Ge 4p": 0.13}}, "ground_state": {"method": "r²SCAN", "program": "our DFT code", "energy_above_hull_meV_per_atom": 0, "magnetic_order": "ferromagnetic"}, "notes_on_the_results": {"notes": ["Within 1.5 eV of the Fermi level the density of states, per eV and atom and averaged over about 0.1 eV, is highest (2.47) at the upper end of that range. Within 1.5 eV of the Fermi level it is lowest (0.22) at −0.05 eV."]}, "run_times": {"this_property": ["Our DFT code, r²SCAN single point with density of states (10 atoms, 245 k-points, 1,764-point k-mesh for the density of states, spin-polarised): 1.8 min on 16 vCPUs (AMD EPYC)."]}}